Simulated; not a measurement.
{"formula": "YPt5", "space_group": "P6/mmm", "property": "optical response and colour of a metal", "method": {"name": "r²SCAN", "program": "dft", "known_error": "In our tests on 21 metals, its reflectance near 633 nm missed the measured one by 4 percentage points in the median, but by 19 to 28 in copper, TiN and AuAl₂, and in an earlier test by 38 in VN."}, "notes": ["The spectrum is that of independent particles, without local fields or spin–orbit coupling. The free electrons' damping isn't calculated, but taken as 0.1 eV. The transitions between bands are smeared by 0.1 eV, and their lifetimes, which would smooth peaks and dips, are left out.", "A reflectance is a flat surface's at normal incidence, and the colour is that of its mirror reflection in daylight. They and ε are means over polarisations. The film is free-standing and has that mean ε, and the sunlight is AM1.5G. The sphere is far smaller than the wavelength, and a value for a range is a mean over photon energy.", "The lowest plasmon is taken as the first energy at which ε₁ rises through zero with an ε₂ under 2, or under 5 if that zero is sharp. The strongest peak of energy loss can lie far higher. Over 8 eV ε₁ often grazes zero, so the plasmon can be many eV wide, and another zero could have counted. Its energy hasn't been tested against measurement."], "structure": {"cell": {"a": 5.308, "c": 4.435}, "sites": [["Y", "1a", 0, 0, 0], ["Pt", "2c", "1/3", "2/3", 0], ["Pt", "3g", 0.5, 0, 0.5]], "relaxed_in": "r²SCAN", "starting_structure": "a guess, made by putting other elements into another crystal's structure, and relaxing or resizing it with learned potentials"}, "values": {"unscreened_plasma_energy_of_free_electrons_eV": 5.41, "least_unscreened_plasma_energy_over_polarisations_eV": 4.76, "polarisation_of_plasmon_and_onset": "along c", "lowest_plasmon_eV": 21.32, "interband_onset_eV": null, "reflectance_percent": {"450 nm": 59, "550 nm": 66, "633 nm": 64, "650 nm": 64}, "permittivity_at_633_nm": {"ε1": -7.4, "ε2": 23}, "interband_ε2": {"0.5 eV": 66, "0.75 eV": 50, "1 eV": 54, "1.25 eV": 37, "1.5 eV": 28, "2 eV": 22, "3 eV": 12, "5 eV": 7.2}, "plasmonic_quality_−ε1/ε2_at_633_nm": 0.33, "colour_CIELAB": {"L*": 84, "a*": -2, "b*": 5, "C*": 5}, "sunlight_absorbed_by_an_opaque_piece_percent": 32, "daylight_through_a_10_nm_film_percent": 20, "width_of_hyperbolic_range_eV": 0.0, "absorption_of_a_small_sphere_in_water_um2_per_um3": {"400 to 700 nm": 15, "700 to 1350 nm": 4.0}, "mean_interband_ε2_from_800_to_2500_nm": 46}, "ground_state": {"method": "r²SCAN", "program": "dft", "energy_above_hull_meV_per_atom": 0, "magnetic_order": "none"}, "notes_on_the_results": {"notes": ["The free electrons' plasma energy is 5.41 eV (4.8 across c and 6.5 along c). The plasmon is given for light polarised along c, where the crystal conducts best. That polarisation's ε₁ first rises through zero at 6.41 eV, but with an ε₂ of 2.9 that is too damped to count as a plasmon. With such a loss a zero counts only if its width is under a fifth of its energy, and this one's width is 2.00 eV. The lowest zero that is sharp, or has little loss, is the plasmon at 21.32 eV.", "For light polarised along c, the ε₂ of the transitions between bands is already over 1 at 0.3 eV, the lowest energy that is looked at, so no onset is given. A clear window, in which it stays under 1 just above the plasmon, is looked for only where the plasmon lies under 5 eV.", "At 633 nm, by axis, ε is −2.0 + 24i across c and −18 + 19i along c. Depending on the polarisation, it reflects 58% across c and 74% along c, a contrast of 16 points.", "The absorption of a small sphere of it in water has no strong, clear peak between 0.5 and 5 eV, but rises to 76 μm² per μm³ by 5 eV. The sphere's plasmon needs ε₁ near −3.5 and a small ε₂.", "From 6.41 eV to 6.58 eV, ε₁ is negative for one polarisation and positive for another, and that is the widest of several such stretches. But to count as hyperbolic it has to be larger in size than ε₂ in both, and no such range is 0.05 eV wide. Within that stretch it comes nearest at 6.51 eV, where ε is −0.29 + 3.5i across c and 0.26 + 3.0i along c."]}, "run_times": {"this_property": ["r²SCAN single point with independent-particle optics (6 atoms, 640 k-points, 63 empty bands, k·p interpolation between the k-points): 10 min on 4 vCPUs (AMD EPYC)."]}}